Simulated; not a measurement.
{"formula": "EuBiSb", "space_group": "Cmcm", "property": "plasma frequency and Fermi velocity", "method": {"name": "r²SCAN+rVV10", "program": "The DFT code and BoltzTraP2 26.3.1", "known_error": "In our tests on 28 metals, its plasma frequencies missed the measured ones by 13% in the median and were mostly too high, most of all in the magnets Fe and FeSn, at 1.7 and 2.6 times the measured."}, "notes": ["BoltzTraP2 interpolated the bands from 9152 irreducible k-points. The sums over the Fermi surface are at 300 K, without spin–orbit coupling. The plasma frequency is Drude's, unscreened. All electrons are taken to have one mean free path λ, which isn't calculated. Correlations that make electrons heavier are left out.", "These are the figures of the magnetic order that is given, and can change much with that order.", "The remaining notes are on the crystal's structure and ground state.", "r²SCAN can make the volume of a compound of divalent Eu 5% too small."], "caution": "Some of these results are doubtful; see the notes after them.", "values": {"plasma_frequency_eV": 4.2, "rms_fermi_velocity_1e5_m_per_s": 6.87, "resistivity_times_mean_free_path_1e-16_ohm_m2": 22.6, "lowest_plasma_frequency_eV": 1.42, "highest_plasma_frequency_eV": 5.06, "resistivity_times_mean_free_path_along_best_axis_1e-16_ohm_m2": 14.5, "resistivity_times_mean_free_path_along_worst_axis_1e-16_ohm_m2": 106}, "structure": {"cell": {"a": 4.705, "b": 17.167, "c": 4.443}, "sites": [["Eu", "4c", 0, 0.0991, 0.25], ["Bi", "4c", 0, 0.7454, 0.25], ["Sb", "4c", 0, 0.4402, 0.25]], "relaxed_in": "r²SCAN+rVV10", "starting_structure": "a calculated one, made by putting other elements into a structure from the Materials Project or the Crystallography Open Database and relaxing it with the learned potential PET-OMat"}, "ground_state": {"method": "r²SCAN+rVV10", "program": "dft", "energy_above_hull_meV_per_atom": 0, "magnetic_order": "antiferromagnetic"}, "notes_on_the_results": {"notes": ["The plasma frequency is 5.06 eV along c, 5.02 along a and 1.42 along b, with a root mean square of 4.20. On their own k-mesh, these sums have 0.43 states per eV and atom at the Fermi level.", "The resistivity times λ is 14.5 × 10⁻¹⁶ Ω m² along c, 18.5 along a and 106 along b, with a harmonic mean of 22.6.", "r²SCAN+rVV10 puts europium's filled 4f states too high, so the real crystal may be a semiconductor, with no Fermi surface.", "The remaining notes are on the crystal's structure and ground state.", "r²SCAN puts europium's filled 4f states too high, which often closes a gap. In that functional the crystal's electrons nearly fill whole bands, so the real one may well be a semiconductor.", "r²SCAN+rVV10 can choose the wrong magnetic order in a metal."]}, "run_times": {"this_property": ["r²SCAN+rVV10 single point with band energies, 32 runs (12 atoms, 288 k-points, spin-polarised): from 56 s (bands at 172 k-points) to 3.4 min (bands at 572 k-points) on 16 vCPUs, summing to 63 min.", "BoltzTraP2, band interpolation and Boltzmann transport, 4 runs (12 atoms): from 9 s (28 bands, 64 irreducible k-points) to 36 s (32 bands, 1,206 irreducible k-points) on 4 vCPUs (AMD EPYC), summing to 93 s.", "BoltzTraP2, band interpolation and Boltzmann transport, 2 runs (12 atoms, 32 bands): 57 s (3,245 irreducible k-points) and 4.5 min (9,152 irreducible k-points) on 32 vCPUs (AMD EPYC).", "Together these used 20 vCPU-hours."]}}